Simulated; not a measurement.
{"formula": "Ba2CuCl6", "space_group": "P2_1/c", "property": "magnetic ground state among collinear orders", "method": {"name": "r²SCAN+U+rVV10 (U = 3 eV on Cu)", "program": "dft", "known_error": "It can choose the wrong order, or give one to a crystal that really has none, and on three antiferromagnets of divalent Cu in our tests, r²SCAN with a U made the strongest coupling 1.3 to 1.9 times the measured one. Its competing phases and elements may have used any of our builds. Put on one zero, their energies agreed within 0.13 meV per atom in nine of ten, but about one magnetic run in fifty ended in another state."}, "notes": ["The moments are spins alone, and a site's is that within a sphere whose radius is about 0.4 of its atom's shortest bond.", "A label such as Cl1 counts that element's sites, in the structure's order.", "In our tests on five chlorides and bromides, the gap in r²SCAN with a U was up to 1.5 eV too narrow."], "caution": "Some of these results are doubtful; see the notes after them.", "structure": {"cell": {"a": 6.364, "b": 8.148, "c": 11.246, "beta": 123.09}, "sites": [["Ba", "4e", 0.2911, 0.1112, 0.7365], ["Cu", "2a", 0, 0, 0], ["Cl", "4e", 0.1597, 0.0128, 0.2383], ["Cl", "4e", 0.2227, 0.6881, 0.0484], ["Cl", "4e", 0.3469, 0.1483, 0.0371]], "relaxed_in": "r²SCAN+U+rVV10 (U = 3 eV on Cu)", "starting_structure": "a calculated one from the Alexandria database"}, "values": {"magnetic_order": "ferromagnetic", "kind_of_order_is_decided_in_this_method": false, "net_moment_μB_per_formula_unit": 1.0, "magnetisation_T": 0.048, "site_moments_μB": {"Cu": 0.6, "Cl1": 0.08, "Cl3": 0.08}, "list_of_orders": [{"order": "parallel spins", "energy_meV_per_magnetic_atom": 0}, {"order": "spins opposed in all of the Cu–Cu pairs at 6.36 Å and all at 6.94 Å", "energy_meV_per_magnetic_atom": 0.0}, {"order": "spins opposed in all of the Cu–Cu pairs at 6.36 Å and half at 6.94 Å", "energy_meV_per_magnetic_atom": 0.1}, {"order": "spins opposed in none of the Cu–Cu pairs at 6.36 Å and half at 6.94 Å", "energy_meV_per_magnetic_atom": 0.1}]}, "ground_state": {"method": "r²SCAN+U+rVV10", "program": "dft", "energy_above_hull_meV_per_atom": 10}, "notes_on_the_results": {"notes": ["By their coarse meshes of k-points, the list's energies can be several meV off.", "The lowest orders that were compared lie within 1 meV per magnetic atom of each other, so in this method the crystal would order only below about 10 K, if at all, unless other pairs of spins couple more strongly.", "The magnetic order is undecided, since the lowest states are too close to rank with confidence. One of them has opposed spins and no net moment, and the values are for another.", "This is the lowest state found from seven collinear starts. The list's distances and energies, per Cu, are from rougher runs with fewer k-points, on the structure relaxed from parallel spins. The list leaves out further states, from +0.1 up.", "The electrons with a U may settle in several states, and this is the lowest that a search found in this cell."]}}